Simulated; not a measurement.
{"series": "Core levels of the products of the adsorption of Hf(NMe2)4 on Ge(100)", "what_changes": "how the surface is ended", "about": "These values are gathered from the members' own records, and the series may have further members that aren't given here. A pair of members is compared in the methods that have both. The methods disagree on it if two put it in opposite orders, each by more than any stated margin, and it's otherwise too close to tell if one is within that margin. Signs are counted likewise. A percentage is null where the mean size is within the margin. Agreement between methods doesn't show that they're right.", "quantities": [{"quantity": "Hf 4f7/2 binding energy from the clean face's vacuum level, in eV", "methods_and_checks": ["Plane-wave PAW DFT in VASP 6.6.1, as the difference of total energies with and without a core hole, corrected on a surface for the hole's periodic images. Each functional takes the same structure, which r²SCAN+rVV10 in our DFT code relaxed, mostly from a learned potential's proposal. Each element's binding energies are tied to one measured line, so the functionals' agreement on their size shows little, and it's their changes between members that test them. The runs have a frozen core, and on our test molecules r²SCAN's 2p shifts of Al, Si, P and S were on average 6 to 7% larger than all-electron PySCF's, by up to 0.6 eV, and some metals' were off by as large a share or more. A small shift whose initial- and final-state parts nearly cancel can be off by a larger one. A member with unlike atoms of an element gives the sort that its note names. Unless the quantity names an element, that atom can be of another element from one member to the next, as the one that binds comes first. Outside metals each face has its own zero, its vacuum level, so a change of binding energy between faces includes that of their potentials, and spectra wouldn't show it as it stands. Members can differ in their site and coverage, and their own records have the known errors."], "members": [{"member": "Ge(100)-(2×1), with one Cl on each dimer atom", "note": "4f7/2 of Hf in C8H24HfN4, bonded to 4 N, and to Cl of the surface; its sort is unchecked against measurements", "r²SCAN": 20.67, "HSE06": 20.64, "PBEsol": 20.34}, {"member": "Ge(100)-(2×1), with one OH and one H on each dimer, and every OH on the same side of the row", "note": "4f7/2 of Hf in C8H25HfN4, bonded to 4 N, and to 2 O of the surface; its sort is unchecked against measurements", "r²SCAN": 19.97, "HSE06": 19.96, "PBEsol": 19.61}], "agreement": {"margin": 0.1, "all methods": {"on_each_member's_sign": {"agree": 2, "disagree": 0}, "on_each_pair's_order": {"agree": 1, "disagree": 0}}, "HSE06 against r²SCAN": {"on_each_member's_sign": {"agree": 2, "disagree": 0}, "on_each_pair's_order": {"agree": 1, "disagree": 0}, "mean_difference": -0.02, "mean_absolute_difference_as_percent_of_the_mean_size": 0.1, "mean_absolute_difference_in_changes_between_members_as_percent_of_their_mean_size": 2.9}, "PBEsol against r²SCAN": {"on_each_member's_sign": {"agree": 2, "disagree": 0}, "on_each_pair's_order": {"agree": 1, "disagree": 0}, "mean_difference": -0.345, "mean_absolute_difference_as_percent_of_the_mean_size": 1.7, "mean_absolute_difference_in_changes_between_members_as_percent_of_their_mean_size": 4.3}}}, {"quantity": "shift from free Hf(NMe2)4's Hf bonded to 4 N, in eV", "methods_and_checks": ["Plane-wave PAW DFT in VASP 6.6.1, as the difference of total energies with and without a core hole, corrected on a surface for the hole's periodic images. Each functional takes the same structure, which r²SCAN+rVV10 in our DFT code relaxed, mostly from a learned potential's proposal. Each element's binding energies are tied to one measured line, so the functionals' agreement on their size shows little, and it's their changes between members that test them. The runs have a frozen core, and on our test molecules r²SCAN's 2p shifts of Al, Si, P and S were on average 6 to 7% larger than all-electron PySCF's, by up to 0.6 eV, and some metals' were off by as large a share or more. A small shift whose initial- and final-state parts nearly cancel can be off by a larger one. A member with unlike atoms of an element gives the sort that its note names. Unless the quantity names an element, that atom can be of another element from one member to the next, as the one that binds comes first. Outside metals each face has its own zero, its vacuum level, so a change of binding energy between faces includes that of their potentials, and spectra wouldn't show it as it stands. Members can differ in their site and coverage, and their own records have the known errors."], "members": [{"member": "Ge(100)-(2×1), with one Cl on each dimer atom", "note": "4f7/2 of Hf in C8H24HfN4, bonded to 4 N, and to Cl of the surface; counted from free Hf(NMe2)4's Hf bonded to 4 N; its sort is unchecked against measurements", "r²SCAN": 0.47, "HSE06": 0.45, "PBEsol": 0.42}, {"member": "Ge(100)-(2×1), with one OH and one H on each dimer, and every OH on the same side of the row", "note": "4f7/2 of Hf in C8H25HfN4, bonded to 4 N, and to 2 O of the surface; counted from free Hf(NMe2)4's Hf bonded to 4 N; its sort is unchecked against measurements", "r²SCAN": -0.22, "HSE06": -0.23, "PBEsol": -0.3}], "agreement": {"margin": 0.1, "all methods": {"on_each_member's_sign": {"agree": 2, "disagree": 0}, "on_each_pair's_order": {"agree": 1, "disagree": 0}}, "HSE06 against r²SCAN": {"on_each_member's_sign": {"agree": 2, "disagree": 0}, "on_each_pair's_order": {"agree": 1, "disagree": 0}, "mean_difference": -0.015, "mean_absolute_difference_as_percent_of_the_mean_size": 4.3, "mean_absolute_difference_in_changes_between_members_as_percent_of_their_mean_size": 1.4}, "PBEsol against r²SCAN": {"on_each_member's_sign": {"agree": 2, "disagree": 0}, "on_each_pair's_order": {"agree": 1, "disagree": 0}, "mean_difference": -0.065, "mean_absolute_difference_as_percent_of_the_mean_size": 18.8, "mean_absolute_difference_in_changes_between_members_as_percent_of_their_mean_size": 4.3}}}, {"quantity": "N 1s binding energy from the clean face's vacuum level, in eV", "methods_and_checks": ["Plane-wave PAW DFT in VASP 6.6.1, as the difference of total energies with and without a core hole, corrected on a surface for the hole's periodic images. Each functional takes the same structure, which r²SCAN+rVV10 in our DFT code relaxed, mostly from a learned potential's proposal. Each element's binding energies are tied to one measured line, so the functionals' agreement on their size shows little, and it's their changes between members that test them. The runs have a frozen core, and on our test molecules r²SCAN's 2p shifts of Al, Si, P and S were on average 6 to 7% larger than all-electron PySCF's, by up to 0.6 eV, and some metals' were off by as large a share or more. A small shift whose initial- and final-state parts nearly cancel can be off by a larger one. A member with unlike atoms of an element gives the sort that its note names. Unless the quantity names an element, that atom can be of another element from one member to the next, as the one that binds comes first. Outside metals each face has its own zero, its vacuum level, so a change of binding energy between faces includes that of their potentials, and spectra wouldn't show it as it stands. Members can differ in their site and coverage, and their own records have the known errors."], "members": [{"member": "Ge(100)-(2×1), with one Cl on each dimer atom", "note": "1s of N in C8H24HfN4, bonded to 2 C and Hf, and to Ge of the surface; its sort is unchecked against measurements", "r²SCAN": 404.35, "HSE06": 404.44, "PBEsol": 404.41}, {"member": "Ge(100)-(2×1), with one OH and one H on each dimer, and every OH on the same side of the row", "note": "1s of N in C8H25HfN4, bonded to 2 C and Hf, and to Ge of the surface; its sort is unchecked against measurements", "r²SCAN": 403.28, "HSE06": 403.36, "PBEsol": 403.38}], "agreement": {"margin": 0.1, "all methods": {"on_each_member's_sign": {"agree": 2, "disagree": 0}, "on_each_pair's_order": {"agree": 1, "disagree": 0}}, "HSE06 against r²SCAN": {"on_each_member's_sign": {"agree": 2, "disagree": 0}, "on_each_pair's_order": {"agree": 1, "disagree": 0}, "mean_difference": 0.085, "mean_absolute_difference_as_percent_of_the_mean_size": 0.0, "mean_absolute_difference_in_changes_between_members_as_percent_of_their_mean_size": 0.9}, "PBEsol against r²SCAN": {"on_each_member's_sign": {"agree": 2, "disagree": 0}, "on_each_pair's_order": {"agree": 1, "disagree": 0}, "mean_difference": 0.08, "mean_absolute_difference_as_percent_of_the_mean_size": 0.0, "mean_absolute_difference_in_changes_between_members_as_percent_of_their_mean_size": 3.7}}}, {"quantity": "shift from free Hf(NMe2)4's N bonded to 2 C and Hf, in eV", "methods_and_checks": ["Plane-wave PAW DFT in VASP 6.6.1, as the difference of total energies with and without a core hole, corrected on a surface for the hole's periodic images. Each functional takes the same structure, which r²SCAN+rVV10 in our DFT code relaxed, mostly from a learned potential's proposal. Each element's binding energies are tied to one measured line, so the functionals' agreement on their size shows little, and it's their changes between members that test them. The runs have a frozen core, and on our test molecules r²SCAN's 2p shifts of Al, Si, P and S were on average 6 to 7% larger than all-electron PySCF's, by up to 0.6 eV, and some metals' were off by as large a share or more. A small shift whose initial- and final-state parts nearly cancel can be off by a larger one. A member with unlike atoms of an element gives the sort that its note names. Unless the quantity names an element, that atom can be of another element from one member to the next, as the one that binds comes first. Outside metals each face has its own zero, its vacuum level, so a change of binding energy between faces includes that of their potentials, and spectra wouldn't show it as it stands. Members can differ in their site and coverage, and their own records have the known errors."], "members": [{"member": "Ge(100)-(2×1), with one Cl on each dimer atom", "note": "1s of N in C8H24HfN4, bonded to 2 C and Hf, and to Ge of the surface; counted from free Hf(NMe2)4's N bonded to 2 C and Hf; its sort is unchecked against measurements", "r²SCAN": 1.39, "HSE06": 1.44, "PBEsol": 1.28}, {"member": "Ge(100)-(2×1), with one OH and one H on each dimer, and every OH on the same side of the row", "note": "1s of N in C8H25HfN4, bonded to 2 C and Hf, and to Ge of the surface; counted from free Hf(NMe2)4's N bonded to 2 C and Hf; its sort is unchecked against measurements", "r²SCAN": 0.32, "HSE06": 0.36, "PBEsol": 0.25}], "agreement": {"margin": 0.1, "all methods": {"on_each_member's_sign": {"agree": 2, "disagree": 0}, "on_each_pair's_order": {"agree": 1, "disagree": 0}}, "HSE06 against r²SCAN": {"on_each_member's_sign": {"agree": 2, "disagree": 0}, "on_each_pair's_order": {"agree": 1, "disagree": 0}, "mean_difference": 0.045, "mean_absolute_difference_as_percent_of_the_mean_size": 5.3, "mean_absolute_difference_in_changes_between_members_as_percent_of_their_mean_size": 0.9}, "PBEsol against r²SCAN": {"on_each_member's_sign": {"agree": 2, "disagree": 0}, "on_each_pair's_order": {"agree": 1, "disagree": 0}, "mean_difference": -0.09, "mean_absolute_difference_as_percent_of_the_mean_size": 10.5, "mean_absolute_difference_in_changes_between_members_as_percent_of_their_mean_size": 3.7}}}, {"quantity": "C 1s binding energy from the clean face's vacuum level, in eV", "methods_and_checks": ["Plane-wave PAW DFT in VASP 6.6.1, as the difference of total energies with and without a core hole, corrected on a surface for the hole's periodic images. Each functional takes the same structure, which r²SCAN+rVV10 in our DFT code relaxed, mostly from a learned potential's proposal. Each element's binding energies are tied to one measured line, so the functionals' agreement on their size shows little, and it's their changes between members that test them. The runs have a frozen core, and on our test molecules r²SCAN's 2p shifts of Al, Si, P and S were on average 6 to 7% larger than all-electron PySCF's, by up to 0.6 eV, and some metals' were off by as large a share or more. A small shift whose initial- and final-state parts nearly cancel can be off by a larger one. A member with unlike atoms of an element gives the sort that its note names. Unless the quantity names an element, that atom can be of another element from one member to the next, as the one that binds comes first. Outside metals each face has its own zero, its vacuum level, so a change of binding energy between faces includes that of their potentials, and spectra wouldn't show it as it stands. Members can differ in their site and coverage, and their own records have the known errors."], "members": [{"member": "Ge(100)-(2×1), with one Cl on each dimer atom", "note": "1s of C in C8H24HfN4, bonded to 3 H and N; the mean of 6 at 290.75 and 2 at 290.61 in r²SCAN; its sort is unchecked against measurements", "r²SCAN": 290.71, "HSE06": 290.72, "PBEsol": 290.66}, {"member": "Ge(100)-(2×1), with one OH and one H on each dimer, and every OH on the same side of the row", "note": "1s of C in C8H25HfN4, bonded to 3 H and N; the mean of 4 at 289.76 and 4 at 289.90 in r²SCAN; its sort is unchecked against measurements", "r²SCAN": 289.83, "HSE06": 289.85, "PBEsol": 289.79}], "agreement": {"margin": 0.1, "all methods": {"on_each_member's_sign": {"agree": 2, "disagree": 0}, "on_each_pair's_order": {"agree": 1, "disagree": 0}}, "HSE06 against r²SCAN": {"on_each_member's_sign": {"agree": 2, "disagree": 0}, "on_each_pair's_order": {"agree": 1, "disagree": 0}, "mean_difference": 0.015, "mean_absolute_difference_as_percent_of_the_mean_size": 0.0, "mean_absolute_difference_in_changes_between_members_as_percent_of_their_mean_size": 1.1}, "PBEsol against r²SCAN": {"on_each_member's_sign": {"agree": 2, "disagree": 0}, "on_each_pair's_order": {"agree": 1, "disagree": 0}, "mean_difference": -0.045, "mean_absolute_difference_as_percent_of_the_mean_size": 0.0, "mean_absolute_difference_in_changes_between_members_as_percent_of_their_mean_size": 1.1}}}, {"quantity": "shift from free Hf(NMe2)4's C bonded to 3 H and N, in eV", "methods_and_checks": ["Plane-wave PAW DFT in VASP 6.6.1, as the difference of total energies with and without a core hole, corrected on a surface for the hole's periodic images. Each functional takes the same structure, which r²SCAN+rVV10 in our DFT code relaxed, mostly from a learned potential's proposal. Each element's binding energies are tied to one measured line, so the functionals' agreement on their size shows little, and it's their changes between members that test them. The runs have a frozen core, and on our test molecules r²SCAN's 2p shifts of Al, Si, P and S were on average 6 to 7% larger than all-electron PySCF's, by up to 0.6 eV, and some metals' were off by as large a share or more. A small shift whose initial- and final-state parts nearly cancel can be off by a larger one. A member with unlike atoms of an element gives the sort that its note names. Unless the quantity names an element, that atom can be of another element from one member to the next, as the one that binds comes first. Outside metals each face has its own zero, its vacuum level, so a change of binding energy between faces includes that of their potentials, and spectra wouldn't show it as it stands. Members can differ in their site and coverage, and their own records have the known errors."], "members": [{"member": "Ge(100)-(2×1), with one Cl on each dimer atom", "note": "1s of C in C8H24HfN4, bonded to 3 H and N; the mean of 6 at -0.17 and 2 at -0.30 in r²SCAN; counted from free Hf(NMe2)4's C bonded to 3 H and N (the mean of 8 such atoms, at 290.92 eV in r²SCAN, which lie from 290.85 to 290.98); its sort is unchecked against measurements", "r²SCAN": -0.2, "HSE06": -0.22, "PBEsol": -0.23}, {"member": "Ge(100)-(2×1), with one OH and one H on each dimer, and every OH on the same side of the row", "note": "1s of C in C8H25HfN4, bonded to 3 H and N; the mean of 4 at -1.15 and 4 at -1.01 in r²SCAN; counted from free Hf(NMe2)4's C bonded to 3 H and N (the mean of 8 such atoms, at 290.92 eV in r²SCAN, which lie from 290.85 to 290.98); its sort is unchecked against measurements", "r²SCAN": -1.08, "HSE06": -1.09, "PBEsol": -1.1}], "agreement": {"margin": 0.1, "all methods": {"on_each_member's_sign": {"agree": 2, "disagree": 0}, "on_each_pair's_order": {"agree": 1, "disagree": 0}}, "HSE06 against r²SCAN": {"on_each_member's_sign": {"agree": 2, "disagree": 0}, "on_each_pair's_order": {"agree": 1, "disagree": 0}, "mean_difference": -0.015, "mean_absolute_difference_as_percent_of_the_mean_size": 2.3, "mean_absolute_difference_in_changes_between_members_as_percent_of_their_mean_size": 1.1}, "PBEsol against r²SCAN": {"on_each_member's_sign": {"agree": 2, "disagree": 0}, "on_each_pair's_order": {"agree": 1, "disagree": 0}, "mean_difference": -0.025, "mean_absolute_difference_as_percent_of_the_mean_size": 3.9, "mean_absolute_difference_in_changes_between_members_as_percent_of_their_mean_size": 1.1}}}, {"quantity": "shift from the substrate's own line, of a surface atom that the species has changed, in eV", "methods_and_checks": ["Plane-wave PAW DFT in VASP 6.6.1, as the difference of total energies with and without a core hole, corrected on a surface for the hole's periodic images. Each functional takes the same structure, which r²SCAN+rVV10 in our DFT code relaxed, mostly from a learned potential's proposal. Each element's binding energies are tied to one measured line, so the functionals' agreement on their size shows little, and it's their changes between members that test them. The runs have a frozen core, and on our test molecules r²SCAN's 2p shifts of Al, Si, P and S were on average 6 to 7% larger than all-electron PySCF's, by up to 0.6 eV, and some metals' were off by as large a share or more. A small shift whose initial- and final-state parts nearly cancel can be off by a larger one. A member with unlike atoms of an element gives the sort that its note names. Unless the quantity names an element, that atom can be of another element from one member to the next, as the one that binds comes first. Outside metals each face has its own zero, its vacuum level, so a change of binding energy between faces includes that of their potentials, and spectra wouldn't show it as it stands. Members can differ in their site and coverage, and their own records have the known errors."], "members": [{"member": "Ge(100)-(2×1), with one Cl on each dimer atom", "note": "3d5/2 of surface Ge bonded to 3 Ge, and to N of the species; its own record has a doubt; its sort is unchecked against measurements. Its energy was slow to settle, probably as electrons drifted into a level that the hole pulls down, so every functional's value may include some or all of that transfer.", "HSE06": 0.55, "PBEsol": 0.41}, {"member": "Ge(100)-(2×1), with one OH and one H on each dimer, and every OH on the same side of the row", "note": "3d5/2 of surface Ge bonded to 3 Ge, and to N of the species; its sort is unchecked against measurements", "r²SCAN": 0.43, "HSE06": 0.47, "PBEsol": 0.37}]}]}